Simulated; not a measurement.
{"formula": "Cs3TbTm2Te6", "space_group": "C2/m", "property": "relaxed structure and formation energy", "method": {"name": "r²SCAN+rVV10", "program": "our DFT code"}, "notes": ["A learned potential took the relaxation's first steps, and DFT finished it. No distortion of lower symmetry was looked for, except any that an order of spins or orbitals brings, so the crystal may be unstable against one.", "The values with spin–orbit coupling rest on a further run, with no atom moved. All the others leave it out. In our tests on six compounds, our DFT code and VASP differed by 0.01 eV per atom on average in the coupling's effect on the formation energy.", "The hull is built from a list of measured and predicted phases of these elements, in the same method. Most of those were relaxed by a learned potential and then loosely by DFT, which in a few left the potential's cell as it was.", "A label such as Cs1 counts that element's sites, in the structure's order.", "The formation energy is relative to bcc Cs, hcp Tb (taken without spin, though weak 5d moments would lower that metal by about 20 meV per atom in r²SCAN with 4f frozen), hcp Tm (taken without spin, though weak 5d moments would lower that metal by about 25 meV per atom in r²SCAN with 4f frozen) and trigonal Te.", "Our list of phases has no other structure of this formula, so none was compared.", "Tb and Tm are calculated as trivalent, with their 4f electrons held in the core, so those moments and levels are left out. Their PAW files are pslibrary's, regenerated with an added f projector that was set by agreement with VASP.", "Holding 4f in the core leaves false steps in formation energy from one lanthanide to the next. The energy above the hull mostly cancels these steps. A frozen 4f shell overstates the lanthanides' contraction. In our r²SCAN tests against measured cells, insulators' volumes were typically 2% too large with Pr or Nd and 1 to 2% too small with Dy to Tm, against 0.5% too large with Y, La or Lu. Tm's empty 4f level may really lie below the conduction band, and narrow the gap.", "The gap in r²SCAN+rVV10 is typically 20 to 30% too narrow, by our tests.", "With spin–orbit coupling a gap in r²SCAN+rVV10 is usually too narrow, so it needn't be nearer the real one than the gap without.", "Its values with spin–orbit coupling are our DFT code's without it, plus the changes that VASP finds in r²SCAN, since our DFT code can't add it with our PAW files that hold 4f electrons in the core."], "values": {"formation_energy_eV_per_atom": -1.644, "energy_above_hull_meV_per_atom": 1, "band_gap_eV": 1.52, "gap_is_direct": false, "least_direct_gap_eV": 2.15, "density_g_per_cm3": 6.02, "volume_Å3_per_atom": 38.18, "magnetic_order_without_4f_moments": "none", "formation_energy_with_spin_orbit_eV_per_atom": -1.63, "band_gap_with_spin_orbit_eV": 1.22, "least_direct_gap_with_spin_orbit_eV": 1.96, "dimensions_of_bonding": 3, "is_polar": false, "nearest_neighbours_Å": {"Tm–Te": 3.06, "Tb–Te": 3.1, "Cs–Te": 3.75}, "neighbours": {"Cs1": "6 Te (2 at 3.75 and 4 at 3.77 Å)", "Cs2": "6 Te (2 at 3.75 and 4 at 3.77 Å)", "Tb": "6 Te at 3.10 Å [TbTe₆ octahedron, angles 87 to 93°]", "Tm": "6 Te at 3.06 Å [TmTe₆ octahedron, angles 86 to 93°]", "Te1": "2 Tm at 3.06 Å, 1 Tb at 3.10 Å and 3 Cs (1 at 3.75 and 2 at 3.77 Å)", "Te2": "2 Tm at 3.06 Å, 1 Tb at 3.10 Å and 3 Cs (1 at 3.75 and 2 at 3.77 Å)"}, "lowest_mixture_of_other_formulas": [{"formula": "CsTmTe2", "space_group": "P6_3/mmc", "share_of_atoms": 0.667, "formation_energy_eV_per_atom": -1.633, "structure_is_by_analogy": true}, {"formula": "CsTbTe2", "space_group": "P6_3/mmc", "share_of_atoms": 0.333, "formation_energy_eV_per_atom": -1.671, "structure_is_by_analogy": true}], "energy_above_that_mixture_meV_per_atom": 1}, "structure": {"cell": {"a": 7.733, "b": 13.393, "c": 9.215, "beta": 106.24}, "sites": [["Cs", "2a", 0, 0, 0], ["Cs", "4g", 0, 0.335, 0], ["Tb", "2d", 0, 0.5, 0.5], ["Tm", "4h", 0, 0.1668, 0.5], ["Te", "4i", 0.2257, 0, 0.6894], ["Te", "8j", 0.2321, 0.3313, 0.6901]], "relaxed_in": "r²SCAN+rVV10", "before_relaxation": {"source": "a calculated one from the Alexandria database", "space_group": "C2/m", "cell": {"a": 7.847, "b": 13.591, "c": 9.288, "beta": 106.36}, "sites": [["Cs", "2a", 0, 0, 0], ["Cs", "4g", 0, 0.3345, 0], ["Tb", "2d", 0, 0.5, 0.5], ["Tm", "4h", 0, 0.1668, 0.5], ["Te", "4i", 0.2256, 0, 0.6881], ["Te", "8j", 0.2314, 0.3314, 0.6885]]}}, "notes_on_the_results": {"notes": ["Through its 6 Te, Tb shares edges with 6 Tm. Through its 6 Te, Tm shares edges with 3 Tb and 3 Tm. That count leaves out Cs.", "No moments survive from a start with parallel spins.", "The band gap is indirect, from Γ to the zone-boundary point k = (0.5, 0.5, −0.5). The least direct gap lies at a point near k = (0.51, 0.3, −0.45). Here k is in the reciprocal axes of the conventional cell.", "In VASP's r²SCAN, the gap with spin–orbit coupling is 1.26 eV, against 1.57 eV without it. Its band edges weren't searched for again with spin–orbit coupling, so its gap with that may be too wide."], "on_the_method": {"known_error": "On compounds with a large volume per atom in our tests, it missed measured formation enthalpies by 0.06 eV per atom and volumes by 1.7% on average. Its competing phases and elements may have used any of our builds. Put on one zero, their energies agreed within 0.13 meV per atom in nine of ten, but about one magnetic run in fifty ended in another state."}}, "run_times": {"relaxation_and_ground_state": ["The learned potential PET-OMat, first guess at the structure, which DFT may not use (12 atoms): 8 s on 4 vCPUs (Intel Xeon).", "Our DFT code, r²SCAN+rVV10 single point (12 atoms, 3×3×3 k-mesh, spin-polarised): 45 s on 4 vCPUs (Intel Xeon).", "Our DFT code, r²SCAN+rVV10 relaxation, 2 runs (12 atoms): 6 s (3×3×3 k-mesh, 5 steps) and 15 s (100 k-points, 2 steps) on 16 vCPUs.", "Our DFT code, r²SCAN+rVV10 single point with band energies, 3 runs (12 atoms, 3×3×3 k-mesh): from 6 s (bands at 52 k-points) to 25 s (bands at 56 k-points) on 16 vCPUs, summing to 38 s.", "Our DFT code, r²SCAN+rVV10 single point with band energies (12 atoms, 3×3×3 k-mesh, bands at 15 k-points): 32 s on 4 vCPUs (Intel Xeon)."]}}